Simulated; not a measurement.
{"series": "A free film of a compound in the phase antipolar orthorhombic (Pbca) with (001) faces, 6 layers of cations thick, at its crystal's own lattice, with 2 × (H2O taken up) on each face of the cell", "what_changes": "the compound", "about": "These values are gathered from the members' own records, and the series may have further members that aren't given here. A pair of members is compared in the methods that have both. The methods disagree on it if two put it in opposite orders, each by more than any stated margin, and it's otherwise too close to tell if one is within that margin. Signs are counted likewise. A percentage is null where the mean size is within the margin. Agreement between methods doesn't show that they're right.", "quantities": [{"quantity": "the mean surface energy of its two faces, against free H2O at 0 K, in J/m²", "methods_and_checks": ["Single points, in VASP unless another code is named, on r²SCAN+rVV10 structures that the learned potential PET-MAD searched, at 0 K with static nuclei. One-shot HSE06 is HSE06's energy and levels on r²SCAN+rVV10's orbitals, without self-consistency. r²SCAN+rVV10's adsorption energies of water, with no vibrations, against 10 heats measured on oxides' powders: 39% off on average (our mark is 25%), and 10 are too large in size; the changes between them are 59% off (mark 50%), and 26 of 33 go the right way. This missed our marks. r²SCAN+rVV10's adsorption energies of water and ammonia, with no vibrations, against 6 from thermal desorption off single faces of TiO2 and MgO: 24% off on average (our mark is 25%), and 5 are too large in size; the changes between them are 40% off (mark 50%), and 6 of 6 go the right way. This met our marks. r²SCAN+rVV10's surface energies with water, against 7 measured on powders: 62% off on average (our mark is 25%), and 0 are too large in size; the changes between them are 92% off (mark 50%), and 13 of 17 go the right way. This missed our marks. A search with twice the effort, from another seed, found a lower form, by over 0.02 J/m², in 3 of 34 films with an ending or moved ions that keep their phase. The largest gain was 0.09 J/m², or 8% of their mean surface energy. The records give the forms so found, but a film with no such start may have missed as much."], "members": [{"member": "HfO2", "note": "The bare film that its change counts from lies on another cut of the crystal, so that change includes rearranging the film from one cut to the other. The bare film that its change counts from is only metastable, 0.16 J/m² over one that has left the phase, in r²SCAN+rVV10.", "r²SCAN+rVV10": 0.661, "r²SCAN": 0.494, "PBEsol": 0.468, "LDA": 0.493, "one-shot HSE06": 0.446}, {"member": "ZrO2", "note": "The bare film that its change counts from lies on another cut of the crystal, so that change includes rearranging the film from one cut to the other. The bare film that its change counts from is only metastable, 0.16 J/m² over one that has left the phase, in r²SCAN+rVV10.", "r²SCAN+rVV10": 0.61, "r²SCAN": 0.458, "PBEsol": 0.441, "LDA": 0.47, "one-shot HSE06": 0.429}, {"member": "Hf0.5Zr0.5O2", "note": "The bare film that its change counts from lies on another cut of the crystal, so that change includes rearranging the film from one cut to the other. The bare film that its change counts from is only metastable, 0.16 J/m² over one that has left the phase, in r²SCAN+rVV10.", "r²SCAN+rVV10": 0.631, "r²SCAN": 0.473, "PBEsol": 0.452, "LDA": 0.477, "one-shot HSE06": 0.433}], "agreement": {"margin": 0.02, "all methods": {"on_each_member's_sign": {"agree": 3, "disagree": 0}, "on_each_pair's_order": {"agree": 0, "disagree": 0, "too_close_to_tell": 3}}, "r²SCAN against r²SCAN+rVV10": {"on_each_member's_sign": {"agree": 3, "disagree": 0}, "on_each_pair's_order": {"agree": 2, "disagree": 0, "too_close_to_tell": 1}, "mean_difference": -0.159, "mean_absolute_difference_as_percent_of_the_mean_size": 25.1, "mean_absolute_difference_in_changes_between_members_as_percent_of_their_mean_size": 29.4}, "PBEsol against r²SCAN+rVV10": {"on_each_member's_sign": {"agree": 3, "disagree": 0}, "on_each_pair's_order": {"agree": 1, "disagree": 0, "too_close_to_tell": 2}, "mean_difference": -0.18, "mean_absolute_difference_as_percent_of_the_mean_size": 28.4, "mean_absolute_difference_in_changes_between_members_as_percent_of_their_mean_size": 47.1}, "LDA against r²SCAN+rVV10": {"on_each_member's_sign": {"agree": 3, "disagree": 0}, "on_each_pair's_order": {"agree": 1, "disagree": 0, "too_close_to_tell": 2}, "mean_difference": -0.154, "mean_absolute_difference_as_percent_of_the_mean_size": 24.3, "mean_absolute_difference_in_changes_between_members_as_percent_of_their_mean_size": 54.9}, "one-shot HSE06 against r²SCAN+rVV10": {"on_each_member's_sign": {"agree": 3, "disagree": 0}, "on_each_pair's_order": {"agree": 0, "disagree": 0, "too_close_to_tell": 3}, "mean_difference": -0.198, "mean_absolute_difference_as_percent_of_the_mean_size": 31.2, "mean_absolute_difference_in_changes_between_members_as_percent_of_their_mean_size": 66.7}}}, {"quantity": "the film's energy over the compound's usual crystal, against free H2O at 0 K, in meV per cation", "methods_and_checks": ["Single points, in VASP unless another code is named, on r²SCAN+rVV10 structures that the learned potential PET-MAD searched, at 0 K with static nuclei. One-shot HSE06 is HSE06's energy and levels on r²SCAN+rVV10's orbitals, without self-consistency. r²SCAN+rVV10's adsorption energies of water, with no vibrations, against 10 heats measured on oxides' powders: 39% off on average (our mark is 25%), and 10 are too large in size; the changes between them are 59% off (mark 50%), and 26 of 33 go the right way. This missed our marks. r²SCAN+rVV10's adsorption energies of water and ammonia, with no vibrations, against 6 from thermal desorption off single faces of TiO2 and MgO: 24% off on average (our mark is 25%), and 5 are too large in size; the changes between them are 40% off (mark 50%), and 6 of 6 go the right way. This met our marks. r²SCAN+rVV10's surface energies with water, against 7 measured on powders: 62% off on average (our mark is 25%), and 0 are too large in size; the changes between them are 92% off (mark 50%), and 13 of 17 go the right way. This missed our marks. A search with twice the effort, from another seed, found a lower form, by over 0.02 J/m², in 3 of 34 films with an ending or moved ions that keep their phase. The largest gain was 0.09 J/m², or 8% of their mean surface energy. The records give the forms so found, but a film with no such start may have missed as much."], "members": [{"member": "HfO2", "note": "The bare film that its change counts from lies on another cut of the crystal, so that change includes rearranging the film from one cut to the other. The bare film that its change counts from is only metastable, 0.16 J/m² over one that has left the phase, in r²SCAN+rVV10.", "r²SCAN+rVV10": 202.7, "r²SCAN": 177.7, "PBEsol": 169.0, "LDA": 162.5, "one-shot HSE06": 177.6}, {"member": "ZrO2", "note": "The bare film that its change counts from lies on another cut of the crystal, so that change includes rearranging the film from one cut to the other. The bare film that its change counts from is only metastable, 0.16 J/m² over one that has left the phase, in r²SCAN+rVV10.", "r²SCAN+rVV10": 189.0, "r²SCAN": 166.1, "PBEsol": 162.7, "LDA": 155.9, "one-shot HSE06": 172.6}, {"member": "Hf0.5Zr0.5O2", "note": "The bare film that its change counts from lies on another cut of the crystal, so that change includes rearranging the film from one cut to the other. The bare film that its change counts from is only metastable, 0.16 J/m² over one that has left the phase, in r²SCAN+rVV10.", "r²SCAN+rVV10": 194.4, "r²SCAN": 170.4, "PBEsol": 164.6, "LDA": 157.6, "one-shot HSE06": 173.3}], "agreement": {"margin": 3.0, "all methods": {"on_each_member's_sign": {"agree": 3, "disagree": 0}, "on_each_pair's_order": {"agree": 2, "disagree": 0, "too_close_to_tell": 1}}, "r²SCAN against r²SCAN+rVV10": {"on_each_member's_sign": {"agree": 3, "disagree": 0}, "on_each_pair's_order": {"agree": 3, "disagree": 0}, "mean_difference": -24.0, "mean_absolute_difference_as_percent_of_the_mean_size": 12.3, "mean_absolute_difference_in_changes_between_members_as_percent_of_their_mean_size": 15.3}, "PBEsol against r²SCAN+rVV10": {"on_each_member's_sign": {"agree": 3, "disagree": 0}, "on_each_pair's_order": {"agree": 2, "disagree": 0, "too_close_to_tell": 1}, "mean_difference": -29.9, "mean_absolute_difference_as_percent_of_the_mean_size": 15.3, "mean_absolute_difference_in_changes_between_members_as_percent_of_their_mean_size": 54.0}, "LDA against r²SCAN+rVV10": {"on_each_member's_sign": {"agree": 3, "disagree": 0}, "on_each_pair's_order": {"agree": 2, "disagree": 0, "too_close_to_tell": 1}, "mean_difference": -36.7, "mean_absolute_difference_as_percent_of_the_mean_size": 18.8, "mean_absolute_difference_in_changes_between_members_as_percent_of_their_mean_size": 51.8}, "one-shot HSE06 against r²SCAN+rVV10": {"on_each_member's_sign": {"agree": 3, "disagree": 0}, "on_each_pair's_order": {"agree": 2, "disagree": 0, "too_close_to_tell": 1}, "mean_difference": -20.9, "mean_absolute_difference_as_percent_of_the_mean_size": 10.7, "mean_absolute_difference_in_changes_between_members_as_percent_of_their_mean_size": 63.5}}}, {"quantity": "the film's gap, in eV", "methods_and_checks": ["Single points, in VASP unless another code is named, on r²SCAN+rVV10 structures that the learned potential PET-MAD searched, at 0 K with static nuclei. One-shot HSE06 is HSE06's energy and levels on r²SCAN+rVV10's orbitals, without self-consistency. The crystals' ionisation energies in HSE06, one-shot or self-consistent, against 9 from photoemission on oxides and GaN: 7% off on average (our mark is 10%), and 3 are too large in size; the changes between them are 71% off (mark 50%), and 24 of 27 go the right way. This missed our marks. A search with twice the effort, from another seed, found a lower form, by over 0.02 J/m², in 3 of 34 films with an ending or moved ions that keep their phase. The largest gain was 0.09 J/m², or 8% of their mean surface energy. The records give the forms so found, but a film with no such start may have missed as much. With hydrogen on the faces, the levels depend on which of several nearly tied arrangements is lowest. In 33 of our first 94 watered films with several forms, those within 0.1 eV of each other differed by over 0.5 eV in the vacuum's step, and by up to 1.9 eV, or 30% of an ionisation energy. One-shot gaps are wider than self-consistent ones by 10% in TiO2, 32% in CeO2, and within 5% of them in our other compounds that had both."], "members": [{"member": "HfO2", "note": "The bare film that its change counts from lies on another cut of the crystal, so that change includes rearranging the film from one cut to the other. The bare film that its change counts from is only metastable, 0.16 J/m² over one that has left the phase, in r²SCAN+rVV10.", "r²SCAN+rVV10": 4.99, "one-shot HSE06": 6.25}, {"member": "ZrO2", "note": "The bare film that its change counts from lies on another cut of the crystal, so that change includes rearranging the film from one cut to the other. The bare film that its change counts from is only metastable, 0.16 J/m² over one that has left the phase, in r²SCAN+rVV10.", "r²SCAN+rVV10": 4.43, "one-shot HSE06": 5.67}, {"member": "Hf0.5Zr0.5O2", "note": "The bare film that its change counts from lies on another cut of the crystal, so that change includes rearranging the film from one cut to the other. The bare film that its change counts from is only metastable, 0.16 J/m² over one that has left the phase, in r²SCAN+rVV10.", "r²SCAN+rVV10": 4.65, "one-shot HSE06": 5.9}], "agreement": {"margin": 0.05, "one-shot HSE06 against r²SCAN+rVV10": {"on_each_member's_sign": {"agree": 3, "disagree": 0}, "on_each_pair's_order": {"agree": 3, "disagree": 0}, "mean_difference": 1.25, "mean_absolute_difference_as_percent_of_the_mean_size": 26.7, "mean_absolute_difference_in_changes_between_members_as_percent_of_their_mean_size": 3.6}}}, {"quantity": "the crystal's ionisation energy through the film's faces, as their mean, in eV", "methods_and_checks": ["Single points, in VASP unless another code is named, on r²SCAN+rVV10 structures that the learned potential PET-MAD searched, at 0 K with static nuclei. One-shot HSE06 is HSE06's energy and levels on r²SCAN+rVV10's orbitals, without self-consistency. The crystals' ionisation energies in HSE06, one-shot or self-consistent, against 9 from photoemission on oxides and GaN: 7% off on average (our mark is 10%), and 3 are too large in size; the changes between them are 71% off (mark 50%), and 24 of 27 go the right way. This missed our marks. A search with twice the effort, from another seed, found a lower form, by over 0.02 J/m², in 3 of 34 films with an ending or moved ions that keep their phase. The largest gain was 0.09 J/m², or 8% of their mean surface energy. The records give the forms so found, but a film with no such start may have missed as much. With hydrogen on the faces, the levels depend on which of several nearly tied arrangements is lowest. In 33 of our first 94 watered films with several forms, those within 0.1 eV of each other differed by over 0.5 eV in the vacuum's step, and by up to 1.9 eV, or 30% of an ionisation energy. One-shot gaps are wider than self-consistent ones by 10% in TiO2, 32% in CeO2, and within 5% of them in our other compounds that had both."], "members": [{"member": "HfO2", "note": "The bare film that its change counts from lies on another cut of the crystal, so that change includes rearranging the film from one cut to the other. The bare film that its change counts from is only metastable, 0.16 J/m² over one that has left the phase, in r²SCAN+rVV10.", "r²SCAN+rVV10": 6.54, "one-shot HSE06": 7.3}, {"member": "ZrO2", "note": "The bare film that its change counts from lies on another cut of the crystal, so that change includes rearranging the film from one cut to the other. The bare film that its change counts from is only metastable, 0.16 J/m² over one that has left the phase, in r²SCAN+rVV10.", "r²SCAN+rVV10": 6.45, "one-shot HSE06": 7.2}, {"member": "Hf0.5Zr0.5O2", "note": "The bare film that its change counts from lies on another cut of the crystal, so that change includes rearranging the film from one cut to the other. The bare film that its change counts from is only metastable, 0.16 J/m² over one that has left the phase, in r²SCAN+rVV10.", "r²SCAN+rVV10": 6.48, "one-shot HSE06": 7.24}], "agreement": {"margin": 0.05, "one-shot HSE06 against r²SCAN+rVV10": {"on_each_member's_sign": {"agree": 3, "disagree": 0}, "on_each_pair's_order": {"agree": 2, "disagree": 0, "too_close_to_tell": 1}, "mean_difference": 0.757, "mean_absolute_difference_as_percent_of_the_mean_size": 11.7, "mean_absolute_difference_in_changes_between_members_as_percent_of_their_mean_size": 11.1}}}, {"quantity": "the energy of the change from the bare film, against free H2O at 0 K, in eV for each (H2O taken up)", "methods_and_checks": ["Single points, in VASP unless another code is named, on r²SCAN+rVV10 structures that the learned potential PET-MAD searched, at 0 K with static nuclei. One-shot HSE06 is HSE06's energy and levels on r²SCAN+rVV10's orbitals, without self-consistency. r²SCAN+rVV10's adsorption energies of water, with no vibrations, against 10 heats measured on oxides' powders: 39% off on average (our mark is 25%), and 10 are too large in size; the changes between them are 59% off (mark 50%), and 26 of 33 go the right way. This missed our marks. r²SCAN+rVV10's adsorption energies of water and ammonia, with no vibrations, against 6 from thermal desorption off single faces of TiO2 and MgO: 24% off on average (our mark is 25%), and 5 are too large in size; the changes between them are 40% off (mark 50%), and 6 of 6 go the right way. This met our marks. r²SCAN+rVV10's surface energies with water, against 7 measured on powders: 62% off on average (our mark is 25%), and 0 are too large in size; the changes between them are 92% off (mark 50%), and 13 of 17 go the right way. This missed our marks. A search with twice the effort, from another seed, found a lower form, by over 0.02 J/m², in 3 of 34 films with an ending or moved ions that keep their phase. The largest gain was 0.09 J/m², or 8% of their mean surface energy. The records give the forms so found, but a film with no such start may have missed as much."], "members": [{"member": "HfO2", "note": "The bare film that its change counts from lies on another cut of the crystal, so that change includes rearranging the film from one cut to the other. The bare film that its change counts from is only metastable, 0.16 J/m² over one that has left the phase, in r²SCAN+rVV10.", "r²SCAN+rVV10": -2.515, "r²SCAN": -2.324, "PBEsol": -2.113, "LDA": -2.468, "one-shot HSE06": -2.123}, {"member": "ZrO2", "note": "The bare film that its change counts from lies on another cut of the crystal, so that change includes rearranging the film from one cut to the other. The bare film that its change counts from is only metastable, 0.16 J/m² over one that has left the phase, in r²SCAN+rVV10.", "r²SCAN+rVV10": -2.251, "r²SCAN": -2.065, "PBEsol": -1.858, "LDA": -2.22, "one-shot HSE06": -1.893}, {"member": "Hf0.5Zr0.5O2", "note": "The bare film that its change counts from lies on another cut of the crystal, so that change includes rearranging the film from one cut to the other. The bare film that its change counts from is only metastable, 0.16 J/m² over one that has left the phase, in r²SCAN+rVV10.", "r²SCAN+rVV10": -2.379, "r²SCAN": -2.19, "PBEsol": -1.983, "LDA": -2.343, "one-shot HSE06": -2.005}], "agreement": {"margin": 0.03, "all methods": {"on_each_member's_sign": {"agree": 3, "disagree": 0}, "on_each_pair's_order": {"agree": 3, "disagree": 0}}, "r²SCAN against r²SCAN+rVV10": {"on_each_member's_sign": {"agree": 3, "disagree": 0}, "on_each_pair's_order": {"agree": 3, "disagree": 0}, "mean_difference": 0.189, "mean_absolute_difference_as_percent_of_the_mean_size": 7.9, "mean_absolute_difference_in_changes_between_members_as_percent_of_their_mean_size": 1.9}, "PBEsol against r²SCAN+rVV10": {"on_each_member's_sign": {"agree": 3, "disagree": 0}, "on_each_pair's_order": {"agree": 3, "disagree": 0}, "mean_difference": 0.397, "mean_absolute_difference_as_percent_of_the_mean_size": 16.7, "mean_absolute_difference_in_changes_between_members_as_percent_of_their_mean_size": 3.4}, "LDA against r²SCAN+rVV10": {"on_each_member's_sign": {"agree": 3, "disagree": 0}, "on_each_pair's_order": {"agree": 3, "disagree": 0}, "mean_difference": 0.038, "mean_absolute_difference_as_percent_of_the_mean_size": 1.6, "mean_absolute_difference_in_changes_between_members_as_percent_of_their_mean_size": 6.1}, "one-shot HSE06 against r²SCAN+rVV10": {"on_each_member's_sign": {"agree": 3, "disagree": 0}, "on_each_pair's_order": {"agree": 3, "disagree": 0}, "mean_difference": 0.375, "mean_absolute_difference_as_percent_of_the_mean_size": 15.7, "mean_absolute_difference_in_changes_between_members_as_percent_of_their_mean_size": 12.9}}}, {"quantity": "the mean surface stress, in N/m", "methods_and_checks": ["Single points, in VASP unless another code is named, on r²SCAN+rVV10 structures that the learned potential PET-MAD searched, at 0 K with static nuclei. One-shot HSE06 is HSE06's energy and levels on r²SCAN+rVV10's orbitals, without self-consistency. It hasn't been checked against measurements. A search with twice the effort, from another seed, found a lower form, by over 0.02 J/m², in 3 of 34 films with an ending or moved ions that keep their phase. The largest gain was 0.09 J/m², or 8% of their mean surface energy. The records give the forms so found, but a film with no such start may have missed as much."], "members": [{"member": "HfO2", "note": "The bare film that its change counts from lies on another cut of the crystal, so that change includes rearranging the film from one cut to the other. The bare film that its change counts from is only metastable, 0.16 J/m² over one that has left the phase, in r²SCAN+rVV10.", "r²SCAN+rVV10": 0.66}, {"member": "ZrO2", "note": "The bare film that its change counts from lies on another cut of the crystal, so that change includes rearranging the film from one cut to the other. The bare film that its change counts from is only metastable, 0.16 J/m² over one that has left the phase, in r²SCAN+rVV10.", "r²SCAN+rVV10": 0.61}, {"member": "Hf0.5Zr0.5O2", "note": "The bare film that its change counts from lies on another cut of the crystal, so that change includes rearranging the film from one cut to the other. The bare film that its change counts from is only metastable, 0.16 J/m² over one that has left the phase, in r²SCAN+rVV10.", "r²SCAN+rVV10": 0.57}]}]}